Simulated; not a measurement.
{"formula": "Zr3Pd2Cu", "space_group": "P4/mmm", "property": "Bader charges", "method": {"name": "r²SCAN, with Bader's analysis of the density", "program": "our DFT code", "known_error": "In our tests on over 100 crystals, our DFT code's and VASP's mean charges of an element differed by 0.01 e in the median, and by about 0.3 e at most, in perchlorates, where our DFT code's match a calculation with all the electrons."}, "notes": ["Sites are numbered by element in the order of the structure's list, and are given only where an element's atoms differ by 0.05 e or more.", "A Bader charge is not an oxidation state: in a salt it's usually smaller, and in an alloy it also counts how the atoms share the space.", "Our own script averages the atoms' charges, and gives any maximum of the density on a bond between two like atoms of a non-metal or metalloid to those atoms.", "Electrons between the atoms, as in an electride, count as an atom's unless the density has a maximum there."], "structure": {"cell": {"a": 3.397, "c": 9.412}, "sites": [["Zr", "1a", 0, 0, 0], ["Zr", "2g", 0, 0, 0.3394], ["Pd", "2h", 0.5, 0.5, 0.1691], ["Cu", "1d", 0.5, 0.5, 0.5]], "relaxed_in": "r²SCAN", "starting_structure": "a calculated one from the Alexandria database"}, "values": {"mean_charges_e": {"Zr": 1.41, "Pd": -1.52, "Cu": -1.2}, "charges_of_unlike_sites_e": {"Zr1": 1.51, "Zr2": 1.36}, "mean_basin_volumes_Å3": {"Zr": 15.0, "Pd": 22.5, "Cu": 18.7}}, "ground_state": {"method": "r²SCAN", "program": "our DFT code", "energy_above_hull_meV_per_atom": 85, "magnetic_order": "none"}, "run_times": {"this_property": ["Our DFT code, r²SCAN single point with Bader charges (6 atoms, 800 k-points): 19 s on 4 vCPUs (AMD EPYC)."]}}